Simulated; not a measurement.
{"series": "the dangling bonds of one stack, in a stack of SiO₂ on Si(110) (model 2)", "what_changes": "its site", "about": "These values are gathered from the members' own records, and the series may have further members that aren't given here. A pair of members is compared in the methods that have both. The methods disagree on it if two put it in opposite orders, each by more than any stated margin, and it's otherwise too close to tell if one is within that margin. Signs are counted likewise. A percentage is null where the mean size is within the margin. Agreement between methods doesn't show that they're right.", "quantities": [{"quantity": "the formation energy of charge −1, in eV, from the site with its H, with atoms exchanged with their elements and the Fermi level at the valence edge of Si", "methods_and_checks": ["Plane-wave PAW DFT, with waves that fade out about a cutoff of 510 eV and end at 561, the one k-point (¼, ¼, ¼) and 0.01 eV of Gaussian smearing. The meta-GGA r²SCAN and the screened hybrid HSE06 each relaxed all the atoms, at a fixed lattice. Each cell is a periodic stack of 200 to 350 atoms or so, and a charge's images are corrected for in a model of layered dielectrics. Each charge has the lowest form that a search found near that site with the charge kept at the defect. Where a level lies outside the stack's gap, one of its charges is only metastable, and may lie several eV over a form that gives its carrier to the bands. A layer's band edges are calculated apart, in the same functional on a k-mesh, and lined up by the potential at its inner atoms. They are the bulk material's, and lack a thin layer's confinement, though a monolayer's are those of the lone sheet. A crystal's have r²SCAN's shift from spin–orbit coupling, which nothing else has, and a glass's lie in the tails of its bands. Against 10 measured levels of dangling bonds at Si and SiC under SiO₂, HSE06 was 0.58 eV off on average (28% of the gap). That failed our check, as it did no better between like cases than predicting no change. On Si its +1/0 levels were on average 0.31 eV too low (28%), and its 0/−1 levels 0.13 eV too high (12%). On SiC those of a C adatom over a second-layer C, which may not be the measured centre, were 2.01 eV too high (62%). Against 46 measured levels of main-group defects in bulk crystals, placed in the middle of such stacks' channels, HSE06 gave a value for 43, and was 0.13 eV off on average (7% of the gap). That missed our marks, but beat predicting no change between like cases. Against 24 measured levels of transition metals placed likewise, HSE06 was 0.18 eV off on average (13% of the gap). That passed our check. Against 9 measured levels in insulators, which are less surely assigned, HSE06 gave a value for 7, and was 0.54 eV off on average (8% of the insulator's calculated gap), mostly too low. That missed our marks, but beat predicting no change between like cases. Against 36 measured valence offsets at insulators, HSE06 was 0.73 eV off on average (36% of their size), mostly too low. That missed our marks, but beat predicting no change between like cases. HSE06's isotropic hyperfine couplings were a median of 22% from 9 measured ones. That missed our marks, but beat predicting no change between like cases."], "members": [{"member": "a dangling bond on O, backed by one Si, 3.6 Å into the amorphous SiO₂ from interface 2, Si(110) under SiO₂ (at H126)", "HSE06": 2.9, "HISS": 3.23, "r²SCAN": 2.47}, {"member": "a dangling bond on Si, backed by three O, 3.5 Å into the amorphous SiO₂ from interface 1, Si(110) under SiO₂ (at H124)", "note": "A cell of twice the area moves HSE06's energy of charge +1 by -0.19 eV, so the values aren't converged to better than that.", "HSE06": 3.82, "HISS": 4.31}, {"member": "a dangling bond on Si, backed by three Si (a centre of the Pb family), 1.2 Å into the Si from interface 1, Si(110) under SiO₂ (at H121)", "HSE06": 2.08, "HISS": 2.47, "r²SCAN": 1.79}, {"member": "a dangling bond on Si, backed by three Si (a centre of the Pb family), 2.2 Å into the Si from interface 2, Si(110) under SiO₂ (at H122)", "HSE06": 1.99, "HISS": 2.4, "r²SCAN": 1.69}], "agreement": {"margin": 0.05, "all methods": {"on_each_member's_sign": {"agree": 4, "disagree": 0}, "on_each_pair's_order": {"agree": 6, "disagree": 0}}, "HISS against HSE06": {"on_each_member's_sign": {"agree": 4, "disagree": 0}, "on_each_pair's_order": {"agree": 6, "disagree": 0}, "mean_difference": 0.405, "mean_absolute_difference_as_percent_of_the_mean_size": 15.0, "mean_absolute_difference_in_changes_between_members_as_percent_of_their_mean_size": 7.9}, "r²SCAN against HSE06": {"on_each_member's_sign": {"agree": 3, "disagree": 0}, "on_each_pair's_order": {"agree": 3, "disagree": 0}, "mean_difference": -0.34, "mean_absolute_difference_as_percent_of_the_mean_size": 14.6, "mean_absolute_difference_in_changes_between_members_as_percent_of_their_mean_size": 15.4}}}, {"quantity": "the level +1/0, in eV over the valence edge of Si", "methods_and_checks": ["Plane-wave PAW DFT, with waves that fade out about a cutoff of 510 eV and end at 561, the one k-point (¼, ¼, ¼) and 0.01 eV of Gaussian smearing. The meta-GGA r²SCAN and the screened hybrid HSE06 each relaxed all the atoms, at a fixed lattice. Each cell is a periodic stack of 200 to 350 atoms or so, and a charge's images are corrected for in a model of layered dielectrics. Each charge has the lowest form that a search found near that site with the charge kept at the defect. Where a level lies outside the stack's gap, one of its charges is only metastable, and may lie several eV over a form that gives its carrier to the bands. A layer's band edges are calculated apart, in the same functional on a k-mesh, and lined up by the potential at its inner atoms. They are the bulk material's, and lack a thin layer's confinement, though a monolayer's are those of the lone sheet. A crystal's have r²SCAN's shift from spin–orbit coupling, which nothing else has, and a glass's lie in the tails of its bands. Against 10 measured levels of dangling bonds at Si and SiC under SiO₂, HSE06 was 0.58 eV off on average (28% of the gap). That failed our check, as it did no better between like cases than predicting no change. On Si its +1/0 levels were on average 0.31 eV too low (28%), and its 0/−1 levels 0.13 eV too high (12%). On SiC those of a C adatom over a second-layer C, which may not be the measured centre, were 2.01 eV too high (62%). Against 46 measured levels of main-group defects in bulk crystals, placed in the middle of such stacks' channels, HSE06 gave a value for 43, and was 0.13 eV off on average (7% of the gap). That missed our marks, but beat predicting no change between like cases. Against 24 measured levels of transition metals placed likewise, HSE06 was 0.18 eV off on average (13% of the gap). That passed our check. Against 9 measured levels in insulators, which are less surely assigned, HSE06 gave a value for 7, and was 0.54 eV off on average (8% of the insulator's calculated gap), mostly too low. That missed our marks, but beat predicting no change between like cases. Against 36 measured valence offsets at insulators, HSE06 was 0.73 eV off on average (36% of their size), mostly too low. That missed our marks, but beat predicting no change between like cases. HSE06's isotropic hyperfine couplings were a median of 22% from 9 measured ones. That missed our marks, but beat predicting no change between like cases."], "members": [{"member": "a dangling bond on Si, backed by three O, 3.5 Å into the amorphous SiO₂ from interface 1, Si(110) under SiO₂ (at H124)", "note": "A cell of twice the area moves HSE06's energy of charge +1 by -0.19 eV, so the values aren't converged to better than that.", "HSE06": 0.7, "HISS": 0.9, "TASK": 0.25, "r²SCAN": 0.38}, {"member": "a dangling bond on Si, backed by three Si (a centre of the Pb family), 1.2 Å into the Si from interface 1, Si(110) under SiO₂ (at H121)", "HSE06": 0.09, "HISS": 0.16, "TASK": -0.16, "r²SCAN": -0.1}, {"member": "a dangling bond on Si, backed by three Si (a centre of the Pb family), 2.2 Å into the Si from interface 2, Si(110) under SiO₂ (at H122)", "HSE06": 0.23, "HISS": 0.32, "TASK": -0.12, "r²SCAN": -0.05}], "agreement": {"margin": 0.05, "HISS against HSE06": {"on_each_member's_sign": {"agree": 3, "disagree": 0}, "on_each_pair's_order": {"agree": 3, "disagree": 0}, "mean_difference": 0.12, "mean_absolute_difference_as_percent_of_the_mean_size": 35.3, "mean_absolute_difference_in_changes_between_members_as_percent_of_their_mean_size": 21.3}, "TASK against HSE06": {"on_each_member's_sign": {"agree": 1, "disagree": 2}, "on_each_pair's_order": {"agree": 2, "disagree": 0, "too_close_to_tell": 1}, "mean_difference": -0.35, "mean_absolute_difference_as_percent_of_the_mean_size": 102.9, "mean_absolute_difference_in_changes_between_members_as_percent_of_their_mean_size": 32.8}, "r²SCAN against HSE06": {"on_each_member's_sign": {"agree": 1, "disagree": 1, "too_close_to_tell": 1}, "on_each_pair's_order": {"agree": 2, "disagree": 0, "too_close_to_tell": 1}, "mean_difference": -0.263, "mean_absolute_difference_as_percent_of_the_mean_size": 77.5, "mean_absolute_difference_in_changes_between_members_as_percent_of_their_mean_size": 21.3}}}, {"quantity": "the level 0/−1, in eV over the valence edge of Si", "methods_and_checks": ["Plane-wave PAW DFT, with waves that fade out about a cutoff of 510 eV and end at 561, the one k-point (¼, ¼, ¼) and 0.01 eV of Gaussian smearing. The meta-GGA r²SCAN and the screened hybrid HSE06 each relaxed all the atoms, at a fixed lattice. Each cell is a periodic stack of 200 to 350 atoms or so, and a charge's images are corrected for in a model of layered dielectrics. Each charge has the lowest form that a search found near that site with the charge kept at the defect. Where a level lies outside the stack's gap, one of its charges is only metastable, and may lie several eV over a form that gives its carrier to the bands. A layer's band edges are calculated apart, in the same functional on a k-mesh, and lined up by the potential at its inner atoms. They are the bulk material's, and lack a thin layer's confinement, though a monolayer's are those of the lone sheet. A crystal's have r²SCAN's shift from spin–orbit coupling, which nothing else has, and a glass's lie in the tails of its bands. Against 10 measured levels of dangling bonds at Si and SiC under SiO₂, HSE06 was 0.58 eV off on average (28% of the gap). That failed our check, as it did no better between like cases than predicting no change. On Si its +1/0 levels were on average 0.31 eV too low (28%), and its 0/−1 levels 0.13 eV too high (12%). On SiC those of a C adatom over a second-layer C, which may not be the measured centre, were 2.01 eV too high (62%). Against 46 measured levels of main-group defects in bulk crystals, placed in the middle of such stacks' channels, HSE06 gave a value for 43, and was 0.13 eV off on average (7% of the gap). That missed our marks, but beat predicting no change between like cases. Against 24 measured levels of transition metals placed likewise, HSE06 was 0.18 eV off on average (13% of the gap). That passed our check. Against 9 measured levels in insulators, which are less surely assigned, HSE06 gave a value for 7, and was 0.54 eV off on average (8% of the insulator's calculated gap), mostly too low. That missed our marks, but beat predicting no change between like cases. Against 36 measured valence offsets at insulators, HSE06 was 0.73 eV off on average (36% of their size), mostly too low. That missed our marks, but beat predicting no change between like cases. HSE06's isotropic hyperfine couplings were a median of 22% from 9 measured ones. That missed our marks, but beat predicting no change between like cases."], "members": [{"member": "a dangling bond on Si, backed by three O, 3.5 Å into the amorphous SiO₂ from interface 1, Si(110) under SiO₂ (at H124)", "note": "A cell of twice the area moves HSE06's energy of charge +1 by -0.19 eV, so the values aren't converged to better than that.", "HSE06": 1.98, "HISS": 2.38, "TASK": 2.11}, {"member": "a dangling bond on Si, backed by three Si (a centre of the Pb family), 1.2 Å into the Si from interface 1, Si(110) under SiO₂ (at H121)", "HSE06": 1.0, "HISS": 1.31, "TASK": 0.81, "r²SCAN": 0.75}, {"member": "a dangling bond on Si, backed by three Si (a centre of the Pb family), 2.2 Å into the Si from interface 2, Si(110) under SiO₂ (at H122)", "HSE06": 0.83, "HISS": 1.17, "TASK": 0.6, "r²SCAN": 0.58}], "agreement": {"margin": 0.05, "HISS against HSE06": {"on_each_member's_sign": {"agree": 3, "disagree": 0}, "on_each_pair's_order": {"agree": 3, "disagree": 0}, "mean_difference": 0.35, "mean_absolute_difference_as_percent_of_the_mean_size": 27.6, "mean_absolute_difference_in_changes_between_members_as_percent_of_their_mean_size": 7.8}, "TASK against HSE06": {"on_each_member's_sign": {"agree": 3, "disagree": 0}, "on_each_pair's_order": {"agree": 3, "disagree": 0}, "mean_difference": -0.0967, "mean_absolute_difference_as_percent_of_the_mean_size": 14.4, "mean_absolute_difference_in_changes_between_members_as_percent_of_their_mean_size": 31.3}, "r²SCAN against HSE06": {"on_each_member's_sign": {"agree": 2, "disagree": 0}, "on_each_pair's_order": {"agree": 1, "disagree": 0}, "mean_difference": -0.25, "mean_absolute_difference_as_percent_of_the_mean_size": 27.3, "mean_absolute_difference_in_changes_between_members_as_percent_of_their_mean_size": 0.0}}}, {"quantity": "the formation energy of charge +1, in eV, from the site with its H, with atoms exchanged with their elements and the Fermi level at the valence edge of Si", "methods_and_checks": ["Plane-wave PAW DFT, with waves that fade out about a cutoff of 510 eV and end at 561, the one k-point (¼, ¼, ¼) and 0.01 eV of Gaussian smearing. The meta-GGA r²SCAN and the screened hybrid HSE06 each relaxed all the atoms, at a fixed lattice. Each cell is a periodic stack of 200 to 350 atoms or so, and a charge's images are corrected for in a model of layered dielectrics. Each charge has the lowest form that a search found near that site with the charge kept at the defect. Where a level lies outside the stack's gap, one of its charges is only metastable, and may lie several eV over a form that gives its carrier to the bands. A layer's band edges are calculated apart, in the same functional on a k-mesh, and lined up by the potential at its inner atoms. They are the bulk material's, and lack a thin layer's confinement, though a monolayer's are those of the lone sheet. A crystal's have r²SCAN's shift from spin–orbit coupling, which nothing else has, and a glass's lie in the tails of its bands. Against 10 measured levels of dangling bonds at Si and SiC under SiO₂, HSE06 was 0.58 eV off on average (28% of the gap). That failed our check, as it did no better between like cases than predicting no change. On Si its +1/0 levels were on average 0.31 eV too low (28%), and its 0/−1 levels 0.13 eV too high (12%). On SiC those of a C adatom over a second-layer C, which may not be the measured centre, were 2.01 eV too high (62%). Against 46 measured levels of main-group defects in bulk crystals, placed in the middle of such stacks' channels, HSE06 gave a value for 43, and was 0.13 eV off on average (7% of the gap). That missed our marks, but beat predicting no change between like cases. Against 24 measured levels of transition metals placed likewise, HSE06 was 0.18 eV off on average (13% of the gap). That passed our check. Against 9 measured levels in insulators, which are less surely assigned, HSE06 gave a value for 7, and was 0.54 eV off on average (8% of the insulator's calculated gap), mostly too low. That missed our marks, but beat predicting no change between like cases. Against 36 measured valence offsets at insulators, HSE06 was 0.73 eV off on average (36% of their size), mostly too low. That missed our marks, but beat predicting no change between like cases. HSE06's isotropic hyperfine couplings were a median of 22% from 9 measured ones. That missed our marks, but beat predicting no change between like cases."], "members": [{"member": "a dangling bond on Si, backed by three O, 3.5 Å into the amorphous SiO₂ from interface 1, Si(110) under SiO₂ (at H124)", "note": "A cell of twice the area moves HSE06's energy of charge +1 by -0.19 eV, so the values aren't converged to better than that.", "HSE06": 1.14, "HISS": 1.03, "r²SCAN": 1.39}, {"member": "a dangling bond on Si, backed by three Si (a centre of the Pb family), 1.2 Å into the Si from interface 1, Si(110) under SiO₂ (at H121)", "HSE06": 1.0, "HISS": 1.01, "r²SCAN": 1.14}, {"member": "a dangling bond on Si, backed by three Si (a centre of the Pb family), 2.2 Å into the Si from interface 2, Si(110) under SiO₂ (at H122)", "HSE06": 0.94, "HISS": 0.91, "r²SCAN": 1.16}], "agreement": {"margin": 0.05, "all methods": {"on_each_member's_sign": {"agree": 3, "disagree": 0}, "on_each_pair's_order": {"agree": 1, "disagree": 0, "too_close_to_tell": 2}}, "HISS against HSE06": {"on_each_member's_sign": {"agree": 3, "disagree": 0}, "on_each_pair's_order": {"agree": 2, "disagree": 0, "too_close_to_tell": 1}, "mean_difference": -0.0433, "mean_absolute_difference_as_percent_of_the_mean_size": 4.9, "mean_absolute_difference_in_changes_between_members_as_percent_of_their_mean_size": 60.0}, "r²SCAN against HSE06": {"on_each_member's_sign": {"agree": 3, "disagree": 0}, "on_each_pair's_order": {"agree": 2, "disagree": 0, "too_close_to_tell": 1}, "mean_difference": 0.203, "mean_absolute_difference_as_percent_of_the_mean_size": 19.8, "mean_absolute_difference_in_changes_between_members_as_percent_of_their_mean_size": 55.0}}}, {"quantity": "the formation energy of charge 0, in eV, from the site with its H, with atoms exchanged with their elements", "methods_and_checks": ["Plane-wave PAW DFT, with waves that fade out about a cutoff of 510 eV and end at 561, the one k-point (¼, ¼, ¼) and 0.01 eV of Gaussian smearing. The meta-GGA r²SCAN and the screened hybrid HSE06 each relaxed all the atoms, at a fixed lattice. Each cell is a periodic stack of 200 to 350 atoms or so, and a charge's images are corrected for in a model of layered dielectrics. Each charge has the lowest form that a search found near that site with the charge kept at the defect. Where a level lies outside the stack's gap, one of its charges is only metastable, and may lie several eV over a form that gives its carrier to the bands. A layer's band edges are calculated apart, in the same functional on a k-mesh, and lined up by the potential at its inner atoms. They are the bulk material's, and lack a thin layer's confinement, though a monolayer's are those of the lone sheet. A crystal's have r²SCAN's shift from spin–orbit coupling, which nothing else has, and a glass's lie in the tails of its bands. Against 10 measured levels of dangling bonds at Si and SiC under SiO₂, HSE06 was 0.58 eV off on average (28% of the gap). That failed our check, as it did no better between like cases than predicting no change. On Si its +1/0 levels were on average 0.31 eV too low (28%), and its 0/−1 levels 0.13 eV too high (12%). On SiC those of a C adatom over a second-layer C, which may not be the measured centre, were 2.01 eV too high (62%). Against 46 measured levels of main-group defects in bulk crystals, placed in the middle of such stacks' channels, HSE06 gave a value for 43, and was 0.13 eV off on average (7% of the gap). That missed our marks, but beat predicting no change between like cases. Against 24 measured levels of transition metals placed likewise, HSE06 was 0.18 eV off on average (13% of the gap). That passed our check. Against 9 measured levels in insulators, which are less surely assigned, HSE06 gave a value for 7, and was 0.54 eV off on average (8% of the insulator's calculated gap), mostly too low. That missed our marks, but beat predicting no change between like cases. Against 36 measured valence offsets at insulators, HSE06 was 0.73 eV off on average (36% of their size), mostly too low. That missed our marks, but beat predicting no change between like cases. HSE06's isotropic hyperfine couplings were a median of 22% from 9 measured ones. That missed our marks, but beat predicting no change between like cases."], "members": [{"member": "a dangling bond on Si, backed by three O, 3.5 Å into the amorphous SiO₂ from interface 1, Si(110) under SiO₂ (at H124)", "note": "A cell of twice the area moves HSE06's energy of charge +1 by -0.19 eV, so the values aren't converged to better than that.", "HSE06": 1.84, "HISS": 1.93, "r²SCAN": 1.77}, {"member": "a dangling bond on Si, backed by three Si (a centre of the Pb family), 1.2 Å into the Si from interface 1, Si(110) under SiO₂ (at H121)", "HSE06": 1.09, "HISS": 1.16, "r²SCAN": 1.03}, {"member": "a dangling bond on Si, backed by three Si (a centre of the Pb family), 2.2 Å into the Si from interface 2, Si(110) under SiO₂ (at H122)", "HSE06": 1.16, "HISS": 1.23, "r²SCAN": 1.12}], "agreement": {"margin": 0.05, "all methods": {"on_each_member's_sign": {"agree": 3, "disagree": 0}, "on_each_pair's_order": {"agree": 3, "disagree": 0}}, "HISS against HSE06": {"on_each_member's_sign": {"agree": 3, "disagree": 0}, "on_each_pair's_order": {"agree": 3, "disagree": 0}, "mean_difference": 0.0767, "mean_absolute_difference_as_percent_of_the_mean_size": 5.6, "mean_absolute_difference_in_changes_between_members_as_percent_of_their_mean_size": 2.7}, "r²SCAN against HSE06": {"on_each_member's_sign": {"agree": 3, "disagree": 0}, "on_each_pair's_order": {"agree": 3, "disagree": 0}, "mean_difference": -0.0567, "mean_absolute_difference_as_percent_of_the_mean_size": 4.2, "mean_absolute_difference_in_changes_between_members_as_percent_of_their_mean_size": 4.0}}}]}